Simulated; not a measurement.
{"formula": "Tl2SrSnCl6", "space_group": "R3", "property": "Mössbauer parameters", "of": {"nucleus": "119Sn"}, "method": {"name": "r²SCAN+rVV10", "program": "dft", "known_error": "In our tests its isomer shifts missed 27 measured ones by 0.12 mm/s on average, and its splittings were typically a quarter off, and too large for tin(II)."}, "notes": ["The parameters are for atoms at rest. Velocities are for the γ ray of 23.87 keV. The splitting has the sign of eQVzz, for the excited level's tabulated quadrupole moment Q of −132 mb (Stone, IAEA, INDC(NDS)-0833, 2021).", "The isomer shift is against CaSnO₃ or SnO₂, from the density at the nucleus by a straight line that is fitted to the measured shifts of 27 sites. How well it ranks similar crystals hasn't been tested.", "Spin–orbit coupling is left out, which can move the gradients at and beside Tl and Sn. In our tests it moved some heavy elements' by next to nothing, and Bi's in Bi₂Se₃ by over half.", "The remaining notes are on the crystal's structure and ground state.", "Without spin–orbit coupling, the gap in r²SCAN+rVV10 of a halide of Tl or Pb is typically about 10% too narrow.", "With spin–orbit coupling a gap in r²SCAN+rVV10 is usually too narrow, so it needn't be nearer the real one than the gap without."], "caution": "The crystal's structure or ground state is in some doubt; see the notes after the results.", "values": {"sites": {"Sn": {"isomer_shift_mm_per_s": 4.27, "quadrupole_splitting_mm_per_s": 0.03, "Vzz_1e21_V_per_m2": -0.33, "asymmetry": 0, "Vzz_axis": "along c"}}}, "structure": {"cell": {"a": 7.859, "c": 17.593}, "sites": [["Tl", "3a", 0, 0, 0], ["Tl", "3a", 0, 0, 0.5004], ["Sr", "3a", 0, 0, 0.2378], ["Sn", "3a", 0, 0, 0.7377], ["Cl", "9b", 0.0777, 0.3748, 0.7984], ["Cl", "9b", 0.0918, 0.7234, 0.307]], "relaxed_in": "r²SCAN+rVV10", "starting_structure": "a calculated one from the Alexandria database"}, "ground_state": {"method": "r²SCAN+rVV10", "program": "dft", "energy_above_hull_meV_per_atom": 69, "magnetic_order": "none"}, "notes_on_the_results": {"notes": ["By Löwdin's projections, Sn's valence shell holds 1.92 s and 1.30 p electrons, of which the p orbital along the axis of Vzz holds 0.43 electrons, and the two across it 0.44 each on average. These counts move charge from anions to cations, so they compare only between sites with like neighbours, and to about 0.03 electron. In our tests an imbalance of under 0.2 electron followed the gradient poorly. In a few test crystals an s electron was worth about +3.6 mm/s of shift, and a p electron −0.4.", "The remaining notes are on the crystal's structure and ground state.", "The crystal's relaxation moved far from the starting structure."]}, "run_times": {"this_property": ["r²SCAN+rVV10 single point with electric field gradients (10 atoms, 5×5×5 k-mesh): 37 s on 4 vCPUs (Intel Xeon).", "r²SCAN+rVV10 single point (10 atoms, 5×5×5 k-mesh): 28 s on 4 vCPUs (Intel Xeon).", "Together these used 4.3 vCPU-minutes."]}}